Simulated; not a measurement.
{"formula": "Ni3CoSe2S2", "space_group": "Cmm2", "property": "magnetic ground state among collinear orders", "method": {"name": "r²SCAN", "program": "dft", "known_error": "On metals of V to Ni other than oxides and halides in our tests, it told rightly whether a magnet has a net moment or is an antiferromagnet in 82 of 96, made strong magnets' net moments 14% too large on average, and gave moments to 13 of 22 that have no magnetic order. Its competing phases and elements may have used any of our builds. Put on one zero, their energies agreed within 0.13 meV per atom in nine of ten, but about one magnetic run in fifty ended in another state."}, "notes": ["The moments are spins alone, and a site's is that within a sphere whose radius is about 0.4 of its atom's shortest bond.", "A label such as Ni1 counts that element's sites, in the structure's order.", "The polarisation is averaged over about 0.1 eV.", "Moments that are too large can reverse the polarisation's sign, as they do in iron.", "In our tests r²SCAN made most magnetic metals' net moments too large, a few by over half. A weak moment can be several times too large, and even a large one may not be real.", "Without a U, r²SCAN can turn an insulating sulfide or selenide with moments into a metal, as r²SCAN did GaV₄S₈ in our tests, though most such metals had no gap in HSE06 either."], "caution": "Some of these results are doubtful; see the notes after them.", "structure": {"cell": {"a": 7.265, "b": 7.434, "c": 5.187}, "sites": [["Ni", "2a", 0, 0, 0], ["Ni", "4c", 0.25, 0.25, 0.4758], ["Co", "2a", 0, 0, 0.4922], ["Se", "4d", 0.2632, 0, 0.746], ["S", "4e", 0, 0.2379, 0.2459]], "relaxed_in": "r²SCAN", "starting_structure": "a calculated one from the Open Quantum Materials Database"}, "values": {"magnetic_order": "ferromagnetic", "kind_of_order_is_decided_in_this_method": true, "net_moment_μB_per_formula_unit": 1.52, "magnetisation_T": 0.13, "site_moments_μB": {"Ni1": -0.04, "Ni2": -0.04, "Co": 1.56}, "spin_polarisation_at_fermi_level_percent": 53, "list_of_orders": [{"order": "parallel spins", "energy_meV_per_magnetic_atom": 0}, {"order": "spins opposed in 1/3 of the Co–Co pairs at 5.19 Å and none at 7.26 Å", "energy_meV_per_magnetic_atom": 50}, {"order": "spins opposed in 1/3 of the Co–Co pairs at 5.19 Å and all at 7.26 Å", "energy_meV_per_magnetic_atom": 53}, {"order": "spins opposed in 2/3 of the Co–Co pairs at 5.19 Å and none at 7.26 Å", "energy_meV_per_magnetic_atom": 84}, {"order": "spins opposed in all of the Co–Co pairs at 5.19 Å and none at 7.26 Å", "energy_meV_per_magnetic_atom": 115}]}, "ground_state": {"method": "r²SCAN", "program": "dft", "energy_above_hull_meV_per_atom": 67}, "notes_on_the_results": {"notes": ["By their coarse meshes of k-points, the list's energies can be several meV off.", "This is the lowest state found from 19 collinear starts. The list's distances and energies, per Co, are from rougher runs with fewer k-points, on the structure relaxed from parallel spins. With the two compared states relaxed and with the full k-points, the best other state lies 49 meV per Co higher. The list leaves out further states, from +97 up."]}}